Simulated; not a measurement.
{"material": "Al0.83Sc0.17N with Y on 8.33% of the cation sites, stress-free", "wanted": "its permittivity, stiffness and piezoelectric constants", "series": ["Wurtzites with 4 Y on cation sites, in a cell of 48 formula units, stress-free: the host changes", "Al0.83Sc0.17N with 4 X on cation sites, in a cell of 48 formula units, stress-free: the element X changes", "Al0.83Sc0.17N with n Y on cation sites, in a cell of 48 formula units, stress-free: the number n changes"], "method": "Plane-wave PAW DFT in our DFT code, at 0 K, in a neutral periodic cell of 48 formula units, Al36Sc8Y4N48, with a smooth cutoff centred at 570 eV (510 in HSE06). Structures were searched with the learned potential PET-MAD, and relaxed on the forces of r²SCAN+rVV10. The cations are in one fixed quasi-random arrangement. The cell's a and c are relaxed, and it keeps its hexagonal shape. Values in r²SCAN, PBEsol, LDA and HSE06 are each relaxed again in that functional, on its own lattice. Gaps are between the last filled and the first empty level on four k-points that include Γ, after a search for lower electronic states. Optical permittivities and Born charges are by perturbation theory, on k-points that our DFT code refines. The ions' harmonic response, the stiffness and the Berry phases are by finite differences on the k-point (¼, ¼, ¼), and in HSE06 on those four points.", "definitions": "Permittivities are relative and at fixed strain, stiffnesses are at fixed field, and piezoelectric constants are the proper ones. All are those of one domain, with no part from moving walls, hopping defects or a change of phase. Axis 3 is c, from a cation to the anion that it bonds along c, and the tensors are averaged about it. d33f = e33/C33 and e31f = e31 − e33·C13/C33 are a clamped film's, kt² = e33²/(e33² + ε₀·ε33·C33), and the sound speed is the longitudinal one at open circuit. The effective polar frequency is that at which one vibration with all the Born charges' strength would give the ions' part of the permittivity. The shifts are means along axis 3, for a field or a strain along it, and linearity is tested only there. Coordinations are Hoppe's effective ones.", "known_errors": ["Mean errors of r²SCAN+rVV10 against measurements at room temperature, with marks that were set beforehand: undoped wurtzites' stiffness, 5% on 15 values (mark 10%); undoped wurtzites' piezoelectric constants, 17% on 6 values (mark 20%); undoped wurtzites' static permittivity, 8% on 5 values (mark 15%); AlScN's stiffness, 5% on 14 values (mark 10%) and 8% on 6 changes with doping (mark 50%); AlScN's piezoelectric constants e, 10% on 11 values (mark 20%) and 22% on 2 changes with doping (mark 50%); AlScN's piezoelectric constants d, 13% on 7 values (mark 30%); d33 in wurtzite alloys other than AlScN, 57% on 4 values (mark 30%), which misses; their gain in d33, 37% on 6 changes with doping (mark 50%); AlN alloys' coupling, 36% on 7 values (mark 30%) and 65% on 2 changes with doping (mark 50%), which misses; AlN alloys' sound speed, 6% on 5 values (mark 7%) and 20% on 3 changes with doping (mark 50%); AlN alloys' static permittivity, 19% on 8 values (mark 20%); wurtzites' optical permittivity, 12% on 11 values (mark 10%) and 37% on 5 changes with doping (mark 50%), which misses.", "For AlN and its alloys alone, the sizes were off by these amounts: static permittivity −35 to +15% (9 values); constants e −13 to +24% (14 values); constants d −22 to +28% (9 values); coupling −4 to +94% (7 values); stiffness −16 to +14% (19 values); optical permittivity −6 to −3% (3 values).", "Most alloys' measured values are films' or resonators', and laboratories differ by up to about half, so that error may not all be the method's. Strained films, GaN's piezoelectric constants and hosts other than AlN, GaN and ZnO weren't checked against measurements.", "Against denser k-meshes, in three alloys, the semilocal permittivities, stiffnesses and e33 moved by 0.2% at most, and the shears' e by under 2%.", "In 8 polar cells VASP, along our DFT code's patterns of shifts, differed on average by 12.6% in the ions' part of ε33, 1.2% in e33 and 0.3% in C33.", "In 12 nitride alloys, the standard deviation between two or three quasi-random arrangements was 0 to 8% in e33, 1 to 12% in d33f and 0 to 5% in ε33."], "phases": {"wurtzite": {"static_permittivity_33": {"r²SCAN+rVV10": 12.14, "r²SCAN": 12.17, "PBEsol": 12.99, "LDA": 12.73, "HSE06": 12.05}, "static_permittivity_11": {"r²SCAN+rVV10": 9.27, "r²SCAN": 9.31, "PBEsol": 9.81, "LDA": 9.62, "HSE06": 9.11}, "optical_permittivity_33": {"r²SCAN+rVV10": 5.04, "r²SCAN": 5.02, "PBEsol": 5.53, "LDA": 5.45, "HSE06": 4.83}, "optical_permittivity_11": {"r²SCAN+rVV10": 4.85, "r²SCAN": 4.83, "PBEsol": 5.28, "LDA": 5.22, "HSE06": 4.65}, "e33_C_per_m2": {"r²SCAN+rVV10": 2.16, "r²SCAN": 2.09, "PBEsol": 2.29, "LDA": 2.39, "HSE06": 2.19}, "e31_C_per_m2": {"r²SCAN+rVV10": -0.73, "r²SCAN": -0.7, "PBEsol": -0.75, "LDA": -0.79, "HSE06": -0.72}, "e15_C_per_m2": {"r²SCAN+rVV10": -0.32, "r²SCAN": -0.3, "PBEsol": -0.32, "LDA": -0.34, "HSE06": -0.31}, "d33_pm_per_V": {"r²SCAN+rVV10": 14.2, "r²SCAN": 13.5, "PBEsol": 17.5, "LDA": 18.0, "HSE06": 14.6}, "d31_pm_per_V": {"r²SCAN+rVV10": -5.5, "r²SCAN": -5.2, "PBEsol": -6.7, "LDA": -6.9, "HSE06": -5.6}, "d15_pm_per_V": {"r²SCAN+rVV10": -3.2, "r²SCAN": -3.1, "PBEsol": -3.5, "LDA": -3.6, "HSE06": -3.0}, "d33f_pm_per_V": {"r²SCAN+rVV10": 8.66, "r²SCAN": 8.34, "PBEsol": 10.14, "LDA": 10.23, "HSE06": 8.87}, "e31f_C_per_m2": {"r²SCAN+rVV10": -1.82, "r²SCAN": -1.73, "PBEsol": -2.02, "LDA": -2.14, "HSE06": -1.84}, "thickness_coupling_kt2_percent": {"r²SCAN+rVV10": 14.8, "r²SCAN": 13.9, "PBEsol": 16.8, "LDA": 17.8, "HSE06": 15.4}, "C33_GPa": {"r²SCAN+rVV10": 250, "r²SCAN": 251, "PBEsol": 226, "LDA": 234, "HSE06": 247}, "C11_GPa": {"r²SCAN+rVV10": 310, "r²SCAN": 309, "PBEsol": 293, "LDA": 306, "HSE06": 313}, "C12_GPa": {"r²SCAN+rVV10": 150, "r²SCAN": 146, "PBEsol": 146, "LDA": 155, "HSE06": 148}, "C13_GPa": {"r²SCAN+rVV10": 126, "r²SCAN": 124, "PBEsol": 125, "LDA": 132, "HSE06": 127}, "C44_GPa": {"r²SCAN+rVV10": 99, "r²SCAN": 99, "PBEsol": 92, "LDA": 96, "HSE06": 101}, "sound_speed_along_c_km_per_s": {"r²SCAN+rVV10": 9.08, "r²SCAN": 9.07, "PBEsol": 8.74, "LDA": 8.84, "HSE06": 9.05}, "gap_eV": {"r²SCAN+rVV10": 3.84, "r²SCAN": 3.87, "PBEsol": 3.37, "LDA": 3.35, "HSE06": 4.71}, "lattice_constants_A": {"r²SCAN+rVV10": [3.245, 5.033], "r²SCAN": [3.249, 5.045], "PBEsol": [3.252, 5.023], "LDA": [3.227, 4.977], "HSE06": [3.247, 5.028]}, "what_explains_them_in_r²SCAN+rVV10": {"c_over_a": 1.551, "mean_u": 0.3912, "least_and_most_buckling_of_a_column_A": [0.29, 0.65], "volume_per_cation_site_A3": 22.95, "density_g_per_cm3": 3.556, "by_element": {"Al": {"coordination": 4.0, "bond_A": 1.908, "bader_charge_e": 2.49, "born_charge_11_33_e": [2.61, 2.72], "shift_against_N_pm_per_MV_per_cm": 0.26, "shift_against_N_pm_per_percent_of_strain": 0.95}, "Y": {"coordination": 4.1, "bond_A": 2.195, "bader_charge_e": 1.96, "born_charge_11_33_e": [3.09, 3.36], "shift_against_N_pm_per_MV_per_cm": 0.42, "shift_against_N_pm_per_percent_of_strain": 2.23}, "Sc": {"coordination": 3.9, "bond_A": 2.075, "bader_charge_e": 1.88, "born_charge_11_33_e": [3.01, 3.29], "shift_against_N_pm_per_MV_per_cm": 0.46, "shift_against_N_pm_per_percent_of_strain": 2.39}, "N": {"coordination": 3.7, "bond_A": 1.936, "bader_charge_e": -2.35, "born_charge_11_33_e": [-2.72, -2.87]}}, "largest_shear_stress_that_the_held_shape_leaves_GPa": 0.7, "effective_polar_frequency_11_33_per_cm": [608, 506], "ions'_part_of_the_permittivity_33": {"linear": 7.1, "between fields of ±1 MV/cm": 7.09}, "with_the_ions_clamped": {"e33_C_per_m2": -0.5, "C33_GPa": 385}, "ions'_part_of_e33_C_per_m2": {"linear": 2.66, "between strains of ±0.5%": 2.66}}}}, "changes": {"from": "AlN with Sc on 16.7% of the cation sites, stress-free", "the wurtzite phase's static permittivity along c": {"r²SCAN+rVV10": 1.22, "r²SCAN": 1.23, "PBEsol": 1.33, "LDA": 1.32, "HSE06": 1.19, "methods_agree_on_the_sign": "yes"}, "the wurtzite phase's e33, in C/m²": {"r²SCAN+rVV10": 0.17, "r²SCAN": 0.17, "PBEsol": 0.21, "LDA": 0.21, "HSE06": 0.18, "methods_agree_on_the_sign": "yes"}, "the wurtzite phase's d33 with its plane clamped, in pm/V": {"r²SCAN+rVV10": 1.68, "r²SCAN": 1.63, "PBEsol": 2.15, "LDA": 2.13, "HSE06": 1.76, "methods_agree_on_the_sign": "yes"}, "the wurtzite phase's thickness coupling kt², in %": {"r²SCAN+rVV10": 2.2, "r²SCAN": 2.1, "PBEsol": 3.0, "LDA": 2.9, "HSE06": 2.5, "methods_agree_on_the_sign": "yes"}, "the wurtzite phase's C33, in GPa": {"r²SCAN+rVV10": -35, "r²SCAN": -36, "PBEsol": -34, "LDA": -35, "HSE06": -36, "methods_agree_on_the_sign": "yes"}}, "r²SCAN+rVV10_structure_of_the_wurtzite_phase": {"cell_A": [[9.736, 0.0, 0.0], [0.0, 11.242, 0.0], [0.0, 0.0, 10.065]], "fractional_positions": {"Al": "0.0052 0.0003 0.0014; 0.1654 0.2443 0.0076; 0.0000 0.1596 0.2508; 0.1632 0.4016 0.2549; 0.9961 0.9973 0.5003; 0.1616 0.2408 0.4970; 0.0012 0.1501 0.7493; 0.0067 0.4945 0.0103; 0.1688 0.7569 0.9961; 0.1652 0.9263 0.2492; 0.9988 0.5049 0.5047; 0.1607 0.7569 0.5088; 0.9982 0.6766 0.7551; 0.1645 0.9200 0.7529; 0.3277 0.0008 0.0038; 0.4940 0.2470 0.0005; 0.3346 0.1700 0.2492; 0.5032 0.4056 0.2598; 0.5038 0.2420 0.4992; 0.3324 0.1530 0.7516; 0.3274 0.4914 0.0191; 0.4973 0.7621 0.9996; 0.5033 0.9266 0.2512; 0.5047 0.7583 0.5045; 0.4978 0.9202 0.7510; 0.8389 0.2434 0.0035; 0.6656 0.1630 0.2522; 0.6710 0.9982 0.5035; 0.8342 0.2367 0.5007; 0.6666 0.1575 0.7477; 0.8353 0.7634 0.9946; 0.8312 0.9271 0.2522; 0.6675 0.5052 0.5079; 0.8351 0.7537 0.5108; 0.6685 0.6853 0.7485; 0.8385 0.9185 0.7491", "Y": "0.1708 0.4074 0.7492; 0.0011 0.6756 0.2418; 0.8368 0.4085 0.7369; 0.6598 0.5055 0.9882", "Sc": "0.3320 0.0002 0.4911; 0.4960 0.4079 0.7353; 0.3365 0.6763 0.2374; 0.3322 0.5017 0.4746; 0.3372 0.6727 0.7477; 0.6674 0.0009 0.9914; 0.8322 0.4063 0.2550; 0.6640 0.6780 0.2526", "N": "0.9998 0.0010 0.1914; 0.1647 0.2405 0.1962; 0.9980 0.1597 0.4390; 0.1474 0.4052 0.4479; 0.0012 0.9929 0.6894; 0.1659 0.2186 0.6838; 0.0035 0.1631 0.9417; 0.1676 0.4115 0.9698; 0.0103 0.4857 0.1968; 0.1773 0.7755 0.1788; 0.9984 0.6699 0.4608; 0.1505 0.9134 0.4371; 0.0059 0.5232 0.6898; 0.1561 0.7611 0.6989; 0.0002 0.6665 0.9535; 0.1669 0.9204 0.9423; 0.3341 0.0065 0.1999; 0.5025 0.2462 0.1928; 0.3340 0.1801 0.4356; 0.5182 0.4063 0.4521; 0.3318 0.9931 0.6978; 0.4987 0.2255 0.6865; 0.3296 0.1631 0.9449; 0.4706 0.4044 0.9427; 0.3331 0.4830 0.2167; 0.5015 0.7724 0.1850; 0.3326 0.6890 0.4505; 0.5155 0.9161 0.4395; 0.3399 0.5068 0.6751; 0.5107 0.7646 0.6905; 0.3353 0.6607 0.9657; 0.4821 0.9188 0.9391; 0.6660 0.0050 0.1982; 0.8333 0.2305 0.1925; 0.6678 0.1616 0.4423; 0.8324 0.4129 0.4729; 0.6675 0.9948 0.6995; 0.8358 0.2168 0.6852; 0.6660 0.1817 0.9367; 0.8534 0.4057 0.9612; 0.6543 0.4980 0.2079; 0.8225 0.7750 0.1799; 0.6694 0.6699 0.4599; 0.8328 0.9165 0.4449; 0.6577 0.5216 0.7038; 0.8359 0.7572 0.6986; 0.6658 0.6986 0.9380; 0.8513 0.9205 0.9354"}}, "run_times": ["one phase's search with PET-MAD, and its r²SCAN+rVV10 relaxations in our DFT code (96 atoms): 154 s on 4 vCPUs (AMD EPYC).", "one phase's search with PET-MAD, and its r²SCAN+rVV10 relaxations in our DFT code (96 atoms): 188 s on 8 vCPUs (AMD EPYC).", "r²SCAN+rVV10 relaxations and responses to fields and strains, for 1 phase, in our DFT code (96 atoms): 831 s on 8 vCPUs (AMD EPYC).", "the phases relaxed again in r²SCAN, in our DFT code, with steps from PET-MAD (96 atoms): 50 s on 4 vCPUs (AMD EPYC).", "r²SCAN relaxations and responses to fields and strains, for 1 phase, in our DFT code (96 atoms): 615 s on 8 vCPUs (AMD EPYC).", "the phases relaxed again in PBEsol, in our DFT code, with steps from PET-MAD (96 atoms): 42 s on 4 vCPUs (AMD EPYC).", "PBEsol relaxations and responses to fields and strains, for 1 phase, in our DFT code (96 atoms): 370 s on 8 vCPUs (AMD EPYC).", "the phases relaxed again in LDA, in our DFT code, with steps from PET-MAD (96 atoms): 38 s on 4 vCPUs (AMD EPYC).", "LDA relaxations and responses to fields and strains, for 1 phase, in our DFT code (96 atoms): 364 s on 8 vCPUs (AMD EPYC).", "HSE06 relaxations and responses to fields and strains, for 1 phase, in our DFT code (96 atoms): 138 s on one H200."]}